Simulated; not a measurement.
{"formula": "Sr3GaSn2", "space_group": "Pnma", "property": "plasma frequency and Fermi velocity", "method": {"name": "r²SCAN", "program": "The DFT code and BoltzTraP2 26.3.1", "known_error": "In our tests on 28 metals, its plasma frequencies missed the measured ones by 13% in the median and were mostly too high, most of all in the magnets Fe and FeSn, at 1.7 and 2.6 times the measured."}, "notes": ["BoltzTraP2 interpolated the bands from 135 irreducible k-points. The sums over the Fermi surface are at 300 K, without spin–orbit coupling. The plasma frequency is Drude's, unscreened. All electrons are taken to have one mean free path λ, which isn't calculated. Correlations that make electrons heavier are left out."], "caution": "Some of these results are doubtful; see the notes after them.", "values": {"plasma_frequency_eV": 1.81, "rms_fermi_velocity_1e5_m_per_s": 2.84, "resistivity_times_mean_free_path_1e-16_ohm_m2": 46.7, "lowest_plasma_frequency_eV": 0.73, "highest_plasma_frequency_eV": 2.93, "resistivity_times_mean_free_path_along_best_axis_1e-16_ohm_m2": 19.3, "resistivity_times_mean_free_path_along_worst_axis_1e-16_ohm_m2": 195}, "structure": {"cell": {"a": 13.159, "b": 4.554, "c": 13.644}, "sites": [["Sr", "4c", 0.0648, 0.25, 0.1204], ["Sr", "4c", 0.2016, 0.25, 0.7927], ["Sr", "4c", 0.3802, 0.25, 0.0502], ["Ga", "4c", 0.145, 0.25, 0.3456], ["Sn", "4c", 0.3035, 0.25, 0.4841], ["Sn", "4c", 0.4725, 0.25, 0.8185]], "relaxed_in": "r²SCAN", "starting_structure": "a calculated one from the Alexandria database"}, "ground_state": {"method": "r²SCAN", "program": "dft", "energy_above_hull_meV_per_atom": 61, "magnetic_order": "none"}, "notes_on_the_results": {"notes": ["The plasma frequency is 2.93 eV along b, 0.87 along c and 0.73 along a, with a root mean square of 1.81. On their own k-mesh, these sums have 0.53 states per eV and atom at the Fermi level.", "The resistivity times λ is 19.3 × 10⁻¹⁶ Ω m² along b, 139 along c and 195 along a, with a harmonic mean of 46.7.", "Its free electrons move almost only along one direction. Such a metal often opens a gap by a Peierls distortion, which needs a larger cell or less symmetry than the relaxation allows."]}, "run_times": {"this_property": ["r²SCAN single point with band energies, 5 runs (24 atoms, 81 k-points): from 29 s (bands at 24 k-points) to 2.5 min (bands at 320 k-points) on 16 vCPUs (Intel Xeon), summing to 8.0 min.", "BoltzTraP2, band interpolation and Boltzmann transport, 3 runs (24 atoms): from 2 s (10 bands, 135 irreducible k-points) to 3 s (9 bands, 60 irreducible k-points) on 4 vCPUs (AMD EPYC), summing to 8 s.", "Together these used 2.1 vCPU-hours."]}}